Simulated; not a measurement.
{"material": "amorphous Al₅₀Ti₅₀ oxide", "family": "amorphous high-κ oxides", "design": {"base": "Al", "second": "Ti", "second_percent": 50, "third": null, "third_percent": 0, "fourth": null, "fourth_percent": 0, "nitrogen": 0}, "nominal_atomic_percent": {"Al": 18.18, "O": 63.64, "Ti": 18.18}, "method": "One cell of this glass, which learned potentials quenched from the melt and DFT then relaxed. One cell's values scatter about the glass's. Springs kept the hot anions from pairing. So fast a quench leaves more disorder than a real glass has, and the composition may really crystallise or unmix. VASP then calculated the cells in r²SCAN+rVV10 at one k-point, without spin. A cell counts as relaxed if no force is over 0.15 eV/Å. A learned potential proposes how the ions follow a strain or a field, and directions in which it slides are pinned. That can leave one cell's modulus a fifth too high. The moduli are Voigt's averages, an upper bound. Neighbours are counted within 1.32 times the cation's usual distance to its three nearest anions, and their means are over the cations. The mean bond length averages each kind of bond's median. The formation energy is from the elements' crystals and molecules, whose runs had their own cutoff and k-meshes, with no correction. The electrons' responses are plain r²SCAN's. The spectrum is of independent electrons on a finer mesh, with the empty bands raised by HSE06's shift. Tauc's line is fitted where α is 30,000 to 200,000 per cm, and no gap is given where it ends well below the cells' lowest transitions. The index is at 633 nm, from ε∞ in a finite field, with that spectrum's dispersion.", "check_against_measurements": {"summary": "Against measurements on dense films and bulk glasses of oxides and oxynitrides, this method's mean error, and its root-mean-square error in a change, were: density 1% low and 5% (45 cases); Young's modulus 18% low and 21% (29 cases); index 1% high and 3% (34 cases); dielectric constant κ 3% low and 37% (76 cases); Tauc gap 13% low and 23% (31 cases, and 1 with no value). Over amorphous materials of all sorts, they were 1% high and 2% for 50 bond lengths, and 1% high and 13% for 53 coordination numbers. No formation energy or thermal conductivity was compared.", "properties": {"density": {"bar": "met", "least_change_taken_as_resolved": "12%"}, "Young's modulus": {"bar": "missed, with an error in a change of 21% (23% among films), against a bar of 11% and 64% for predicting no change", "least_change_taken_as_resolved": "26%"}, "refractive index": {"bar": "missed, with an error in a change of 4.1% among films, against a bar of 3.5% and 19% for predicting no change", "least_change_taken_as_resolved": "7%"}, "dielectric constant κ": {"bar": "missed, with an error in a change of 37% (45% among films), against a bar of 15% and 90% for predicting no change", "least_change_taken_as_resolved": "57%"}, "Tauc gap": {"bar": "missed, with an error in a change of 23%, against a bar of 9% and 39% for predicting no change", "least_change_taken_as_resolved": "26%"}, "mean bond length": {"bar": "missed, with an error in a change of 2.7% among films, against a bar of 2% and 22% for predicting no change", "least_change_taken_as_resolved": "4%"}, "mean coordination number": {"bar": "missed, with an error in a change of 13% (15% among films), against a bar of 10% and 69% for predicting no change", "least_change_taken_as_resolved": "17%"}}}, "atoms_in_the_cell": {"Al": 18, "O": 63, "Ti": 18}, "density_g_per_cm3": 3.776, "youngs_modulus_gpa": 174.732, "mean_coordination": 5.444, "mean_bond_length_angstrom": 1.904, "formation_energy_ev_per_atom": -3.255, "static_dielectric_constant": 17.762, "refractive_index": 2.125, "tauc_gap_ev": 4.064, "bulk_modulus_gpa": 148.249, "shear_modulus_gpa": 67.021, "electronic_dielectric_constant": 4.31, "hse06_gap_between_levels_at_gamma_ev": 3.978, "failures": [], "structure_from_the_learned_potential": {"cubic_cell_side_angstrom": 10.11, "positions_angstrom": {"Al": [[9.227, 0.429, 2.555], [9.265, 1.766, 6.934], [8.105, 6.004, 2.813], [6.608, 1.291, 1.235], [5.868, 6.402, 9.025], [3.463, 8.613, 2.99], [7.63, 3.055, 3.413], [7.704, 4.524, 7.487], [1.702, 9.727, 7.269], [8.929, 7.821, 0.794], [10.062, 4.661, 5.105], [2.165, 7.123, 5.389], [5.115, 9.139, 0.484], [5.708, 4.199, 1.462], [7.233, 6.521, 5.913], [4.089, 6.397, 1.304], [1.267, 0.163, 4.371], [2.881, 4.529, 3.355]], "O": [[6.27, 2.761, 4.501], [7.318, 6.253, 8.078], [9.204, 5.948, 1.208], [1.892, 1.194, 0.482], [7.667, 2.677, 7.402], [6.331, 4.932, 6.197], [3.759, 6.444, 5.897], [6.158, 0.089, 7.239], [1.307, 4.005, 9.081], [7.164, 4.48, 2.471], [4.75, 8.433, 4.238], [2.239, 1.449, 7.556], [7.927, 1.624, 2.428], [0.546, 7.872, 1.201], [6.042, 7.784, 6.587], [3.397, 8.872, 10.009], [2.28, 6.18, 3.868], [8.667, 4.352, 8.981], [2.137, 8.718, 4.237], [2.84, 2.766, 2.554], [1.461, 3.852, 4.351], [9.958, 1.692, 8.643], [5.268, 2.541, 7.294], [5.893, 8.186, 9.267], [4.908, 7.895, 1.856], [9.247, 3.537, 3.852], [3.886, 3.686, 4.774], [0.487, 6.47, 8.928], [5.295, 2.381, 2.159], [1.19, 8.045, 6.664], [6.316, 3.125, 0.069], [9.193, 9.744, 1.031], [0.973, 9.339, 8.911], [0.627, 1.249, 3.016], [3.392, 9.242, 6.832], [8.601, 10.053, 7.503], [6.327, 9.751, 1.788], [2.641, 7.42, 1.864], [7.032, 6.695, 4.147], [4.275, 4.978, 2.344], [7.162, 9.37, 4.51], [2.575, 1.419, 4.808], [1.482, 4.827, 1.933], [1.036, 5.778, 6.088], [7.489, 0.908, 9.693], [9.672, 9.398, 3.871], [5.601, 5.721, 0.485], [8.762, 5.321, 6.246], [3.528, 3.075, 9.822], [4.706, 5.364, 8.176], [5.01, 0.854, 0.024], [8.534, 8.313, 9.242], [3.641, 0.247, 2.461], [9.696, 6.07, 3.751], [8.517, 7.856, 6.399], [7.704, 7.589, 2.019], [8.27, 1.315, 5.458], [2.941, 4.003, 7.112], [0.496, 0.336, 6.024], [9.897, 3.167, 1.097], [4.983, 0.807, 5.097], [0.267, 3.076, 6.328], [2.981, 6.178, 9.928]], "Ti": [[9.28, 0.032, 9.33], [4.335, 2.057, 3.899], [0.634, 3.074, 2.655], [6.408, 1.759, 6.037], [9.907, 4.721, 10.07], [3.498, 1.591, 1.204], [2.065, 2.796, 5.951], [4.488, 4.918, 6.316], [6.112, 1.943, 8.857], [6.406, 8.348, 3.182], [8.725, 9.561, 5.439], [1.944, 7.894, 10.022], [0.963, 6.468, 2.506], [1.594, 2.157, 9.099], [7.205, 8.647, 7.88], [4.903, 9.173, 5.993], [3.131, 4.589, 8.944], [10.073, 6.755, 7.223]]}}, "structure_relaxed_by_dft": {"cubic_cell_side_angstrom": 10.117, "positions_angstrom": {"Al": [[9.221, 0.43, 2.553], [9.274, 1.771, 6.948], [8.097, 6.018, 2.804], [6.606, 1.312, 1.214], [5.872, 6.399, 9.029], [3.464, 8.63, 3.0], [7.64, 3.061, 3.409], [7.71, 4.523, 7.482], [1.702, 9.731, 7.278], [8.934, 7.823, 0.786], [10.06, 4.657, 5.108], [2.166, 7.127, 5.396], [5.131, 9.139, 0.495], [5.706, 4.191, 1.464], [7.233, 6.529, 5.914], [4.099, 6.402, 1.307], [1.258, 0.165, 4.366], [2.885, 4.532, 3.364]], "O": [[6.28, 2.756, 4.494], [7.314, 6.247, 8.075], [9.165, 5.954, 1.181], [1.895, 1.197, 0.477], [7.682, 2.68, 7.39], [6.33, 4.941, 6.196], [3.756, 6.445, 5.915], [6.154, 0.102, 7.275], [1.322, 4.007, 9.102], [7.156, 4.487, 2.481], [4.749, 8.46, 4.249], [2.23, 1.443, 7.558], [7.93, 1.635, 2.413], [0.546, 7.85, 1.199], [6.055, 7.803, 6.598], [3.419, 8.857, 10.009], [2.303, 6.186, 3.876], [8.711, 4.361, 8.954], [2.122, 8.718, 4.232], [2.812, 2.775, 2.555], [1.456, 3.859, 4.355], [9.959, 1.692, 8.654], [5.29, 2.555, 7.306], [5.911, 8.183, 9.285], [4.925, 7.897, 1.867], [9.25, 3.534, 3.864], [3.884, 3.686, 4.768], [0.521, 6.492, 8.933], [5.273, 2.382, 2.165], [1.191, 8.05, 6.668], [6.333, 3.079, 0.093], [9.215, 9.746, 1.029], [0.976, 9.354, 8.924], [0.615, 1.251, 3.015], [3.387, 9.259, 6.826], [8.624, 10.057, 7.496], [6.335, 9.776, 1.801], [2.652, 7.439, 1.869], [7.031, 6.711, 4.146], [4.267, 4.972, 2.332], [7.151, 9.385, 4.554], [2.573, 1.416, 4.807], [1.47, 4.855, 1.949], [1.028, 5.784, 6.084], [7.491, 0.879, 9.68], [9.665, 9.414, 3.873], [5.607, 5.712, 0.479], [8.762, 5.324, 6.236], [3.548, 3.067, 9.825], [4.711, 5.361, 8.179], [5.005, 0.839, 0.036], [8.545, 8.321, 9.243], [3.638, 0.257, 2.484], [9.697, 6.065, 3.742], [8.524, 7.856, 6.404], [7.729, 7.629, 2.04], [8.282, 1.322, 5.464], [2.946, 3.995, 7.122], [0.503, 0.338, 6.025], [9.921, 3.183, 1.095], [4.993, 0.816, 5.113], [0.267, 3.082, 6.339], [2.993, 6.179, 9.946]], "Ti": [[9.286, 0.041, 9.343], [4.328, 2.044, 3.905], [0.647, 3.078, 2.664], [6.446, 1.759, 6.023], [9.922, 4.734, 10.076], [3.493, 1.595, 1.205], [2.062, 2.786, 5.961], [4.488, 4.914, 6.311], [6.094, 1.912, 8.846], [6.415, 8.376, 3.191], [8.735, 9.564, 5.459], [1.951, 7.897, 10.034], [0.976, 6.491, 2.532], [1.591, 2.16, 9.102], [7.206, 8.662, 7.895], [4.911, 9.189, 6.0], [3.148, 4.59, 8.959], [10.087, 6.757, 7.229]]}}, "run_times": ["melt and quench on the learned potential PET-MAD-S 1.6, 6 runs (99 atoms): 3,532 to 7,170 s each on 4 vCPUs (AMD EPYC, Intel Xeon).", "r²SCAN+rVV10 relaxation in VASP, 6 runs (99 atoms): 620 to 3,032 s each on 16 vCPUs (AMD EPYC, Intel Xeon).", "r²SCAN response to a field in VASP, 4 runs (99 atoms): 772 to 1,514 s each on 16 vCPUs (AMD EPYC, Intel Xeon).", "r²SCAN+rVV10 force constants in VASP, 4 runs (99 atoms): 579 to 993 s each on 16 vCPUs (AMD EPYC, Intel Xeon).", "r²SCAN+rVV10 elastic constants in VASP, 6 runs (99 atoms): 749 to 2,638 s each on 16 vCPUs (AMD EPYC, Intel Xeon).", "HSE06 levels in VASP, 4 runs (99 atoms): 141 to 248 s each on 16 vCPUs (AMD EPYC, Intel Xeon).", "r²SCAN optical spectrum in VASP, 4 runs (99 atoms): 389 to 445 s each on 16 vCPUs (AMD EPYC, Intel Xeon)."]}